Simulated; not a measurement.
{"material": "amorphous Si₀.₇Sr₀.₃O₁.₇ on 4H-SiC", "family": "amorphous insulators on GaN and silicon carbide", "design": {"channel": "4H-SiC", "host": "Si", "guest": "Sr", "share": 0.3, "nitrogen": 0}, "what": "one periodic stack of amorphous Si₀.₇Sr₀.₃O₁.₇ and 4H-SiC(0001), with two interfaces", "formula": "Sr12C120H24O80Si148", "method": "Quenched from the melt with the learned potential PET-MAD, and partly relaxed in r²SCAN with the channel's inner planes held. The barriers use this stack's line-up, HSE06 edges for the channel, and dielectric-dependent PBE0 edges for the vibrating glass. The channel is two mirrored halves, whose backs are capped with hydrogen and face each other across a gap.", "check_against_measurements": {"summary": "Barriers for holes were compared with 18 photoemission values from three groups, mostly of simple oxides on GaN. A change of insulator within one group's values was 0.63 eV off, against 1.03 eV for predicting no change, but among the metal oxides alone it was hardly better than predicting no change. Barriers for electrons failed the same check (1.6 eV off, no better than no change), and oxynitrides, the interface's own dipole and the other properties are unchecked.", "properties": {"barrier for holes": {"bar": "missed, with an error in a change of 0.63 eV, where 0.5 was allowed and predicting no change gives 1.03", "least_change_taken_as_resolved": "0.65 eV"}}, "failed": {"barrier for electrons": "an error in a change of 1.63 eV, against a bar of 0.50 and 1.60 for predicting no change"}}, "known_limit": "Against 12 measured cases on GaN and SiC, ten of this method's conduction edges were within about 0.8 eV, as often high as low. MgO's was about 3 eV too low, and that of an oxide of Al and Ti 1.5 eV too high. So a change in the barrier for electrons between insulators was no better than predicting none.", "caveats": ["By our own rule, a cell is partly crystallised if its cations' strongest Bragg peak is over half a perfect crystal's. Glassy ones have 0.15 to 0.4 of it, and some lie between.", "The hybrid's gaps of these glasses can miss those of real films by about 2 eV either way. Silica's is 9.9 eV against a measured 8.9 (Afanas'ev and Stesmans, 2000), and MgO's barriers on GaN are 2.3 eV for holes and 0.1 for electrons, against a measured 1.2 and 2.8 (Supardan and colleagues, 2019)."], "against_photoemission": "This very pair wasn't compared. In the check's SiO₂ on 4H-SiC, the insulator's conduction edge over the channel's valence edge is 0.13 eV above one group's measured value, and the barrier for holes is 0.88 eV above one group's measured value. This design may miss by another amount.", "quench_ps": 13.8, "partly_crystallised": false, "strongest_bragg_peak_of_the_cations": 0.208, "barriers_ev": {"electrons": 1.995, "holes": 2.791}, "r2scan_gap_at_one_k_point_ev": 2.09, "largest_force_left_ev_angstrom": 0.046, "structure_from_learned_potential": {"lattice_angstrom": [[9.228, 5.328, 0.0], [-9.228, 5.328, 0.0], [0.0, 0.0, 48.896]], "sites_fractional": [["Si", 0.0, 0.5047, 0.5601], ["Si", 0.1648, 0.8339, 0.5576], ["Si", 0.9986, 0.9996, 0.5584], ["Si", 0.1685, 0.3392, 0.561], ["Si", 0.3324, 0.6695, 0.5588], ["Si", 0.3328, 0.1676, 0.5603], ["Si", 0.4964, 0.5024, 0.5611], ["Si", 0.6689, 0.8373, 0.5601], ["Si", 0.495, 0.0035, 0.562], ["Si", 0.6696, 0.339, 0.5623], ["Si", 0.835, 0.669, 0.5595], ["Si", 0.8339, 0.1634, 0.5611], ["C", 0.1665, 0.6673, 0.5462], ["C", 0.3321, 0.0018, 0.5469], ["C", 0.1671, 0.1709, 0.5483], ["C", 0.3328, 0.502, 0.5466], ["C", 0.5006, 0.8382, 0.5487], ["C", 0.5008, 0.3367, 0.5488], ["C", 0.6655, 0.6672, 0.5486], ["C", 0.8327, 0.0009, 0.5459], ["C", 0.6667, 0.1684, 0.5496], ["C", 0.833, 0.5014, 0.5471], ["C", 0.9989, 0.8345, 0.5458], ["C", 0.9992, 0.3351, 0.5492], ["Si", 0.1664, 0.6663, 0.5082], ["Si", 0.3335, 0.0005, 0.5086], ["Si", 0.1671, 0.1679, 0.5091], ["Si", 0.3331, 0.4999, 0.5086], ["Si", 0.5004, 0.8349, 0.5093], ["Si", 0.5005, 0.3342, 0.5095], ["Si", 0.6663, 0.6665, 0.5092], ["Si", 0.8328, 0.0001, 0.5083], ["Si", 0.6666, 0.1669, 0.5098], ["Si", 0.8329, 0.4998, 0.5088], ["Si", 0.9995, 0.8333, 0.508], ["Si", 0.9998, 0.3336, 0.5094], ["C", 0.1667, 0.5, 0.4962], ["C", 0.3333, 0.8333, 0.4962], ["C", 0.1667, 1.0, 0.4962], ["C", 0.3333, 0.3333, 0.4962], ["C", 0.5, 0.6667, 0.4962], ["C", 0.5, 0.1667, 0.4962], ["C", 0.6667, 0.5, 0.4962], ["C", 0.8333, 0.8333, 0.4962], ["C", 0.6667, 1.0, 0.4962], ["C", 0.8333, 0.3333, 0.4962], ["C", 0.0, 0.6667, 0.4962], ["C", 0.0, 0.1667, 0.4962], ["Si", 0.1667, 0.5, 0.4575], ["Si", 0.3333, 0.8333, 0.4575], ["Si", 0.1667, 1.0, 0.4575], ["Si", 0.3333, 0.3333, 0.4575], ["Si", 0.5, 0.6667, 0.4575], ["Si", 0.5, 0.1667, 0.4575], ["Si", 0.6667, 0.5, 0.4575], ["Si", 0.8333, 0.8333, 0.4575], ["Si", 0.6667, 1.0, 0.4575], ["Si", 0.8333, 0.3333, 0.4575], ["Si", 0.0, 0.6667, 0.4575], ["Si", 0.0, 0.1667, 0.4575], ["C", 0.1667, 0.6667, 0.4446], ["C", 0.3333, 0.0, 0.4446], ["C", 0.1667, 0.1667, 0.4446], ["C", 0.3333, 0.5, 0.4446], ["C", 0.5, 0.8333, 0.4446], ["C", 0.5, 0.3333, 0.4446], ["C", 0.6667, 0.6667, 0.4446], ["C", 0.8333, 0.0, 0.4446], ["C", 0.6667, 0.1667, 0.4446], ["C", 0.8333, 0.5, 0.4446], ["C", 0.0, 0.8333, 0.4446], ["C", 0.0, 0.3333, 0.4446], ["Si", 0.1667, 0.6667, 0.406], ["Si", 0.3333, 0.0, 0.406], ["Si", 0.1667, 0.1667, 0.406], ["Si", 0.3333, 0.5, 0.406], ["Si", 0.5, 0.8333, 0.406], ["Si", 0.5, 0.3333, 0.406], ["Si", 0.6667, 0.6667, 0.406], ["Si", 0.8333, 0.0, 0.406], ["Si", 0.6667, 0.1667, 0.406], ["Si", 0.8333, 0.5, 0.406], ["Si", 0.0, 0.8333, 0.406], ["Si", 0.0, 0.3333, 0.406], ["C", 1.0, 0.5, 0.3932], ["C", 0.1667, 0.8333, 0.3932], ["C", 0.0, 0.0, 0.3932], ["C", 0.1667, 0.3333, 0.3932], ["C", 0.3333, 0.6667, 0.3932], ["C", 0.3333, 0.1667, 0.3932], ["C", 0.5, 0.5, 0.3932], ["C", 0.6667, 0.8333, 0.3932], ["C", 0.5, 1.0, 0.3932], ["C", 0.6667, 0.3333, 0.3932], ["C", 0.8333, 0.6667, 0.3932], ["C", 0.8333, 0.1667, 0.3932], ["Si", 1.0, 0.5, 0.3545], ["Si", 0.1667, 0.8333, 0.3545], ["Si", 0.0, 0.0, 0.3545], ["Si", 0.1667, 0.3333, 0.3545], ["Si", 0.3333, 0.6667, 0.3545], ["Si", 0.3333, 0.1667, 0.3545], ["Si", 0.5, 0.5, 0.3545], ["Si", 0.6667, 0.8333, 0.3545], ["Si", 0.5, 1.0, 0.3545], ["Si", 0.6667, 0.3333, 0.3545], ["Si", 0.8333, 0.6667, 0.3545], ["Si", 0.8333, 0.1667, 0.3545], ["C", 0.1667, 0.6667, 0.3416], ["C", 0.3333, 0.0, 0.3416], ["C", 0.1667, 0.1667, 0.3416], ["C", 0.3333, 0.5, 0.3416], ["C", 0.5, 0.8333, 0.3416], ["C", 0.5, 0.3333, 0.3416], ["C", 0.6667, 0.6667, 0.3416], ["C", 0.8333, 0.0, 0.3416], ["C", 0.6667, 0.1667, 0.3416], ["C", 0.8333, 0.5, 0.3416], ["C", 0.0, 0.8333, 0.3416], ["C", 0.0, 0.3333, 0.3416], ["H", 0.1667, 0.6667, 0.3197], ["H", 0.3333, 0.0, 0.3197], ["H", 0.1667, 0.1667, 0.3197], ["H", 0.3333, 0.5, 0.3197], ["H", 0.5, 0.8333, 0.3197], ["H", 0.5, 0.3333, 0.3197], ["H", 0.6667, 0.6667, 0.3197], ["H", 0.8333, 0.0, 0.3197], ["H", 0.6667, 0.1667, 0.3197], ["H", 0.8333, 0.5, 0.3197], ["H", 0.0, 0.8333, 0.3197], ["H", 0.0, 0.3333, 0.3197], ["Si", 0.002, 0.5031, 0.9998], ["Si", 0.1638, 0.8315, 0.9989], ["Si", 0.0013, 0.0015, 0.9977], ["Si", 0.1733, 0.3355, 0.0005], ["Si", 0.3369, 0.6748, 0.9989], ["Si", 0.3348, 0.1683, 0.0], ["Si", 0.5028, 0.5, 0.0006], ["Si", 0.6619, 0.8312, 0.997], ["Si", 0.5071, 0.0072, 0.9997], ["Si", 0.6712, 0.336, 0.0016], ["Si", 0.8384, 0.6688, 0.9994], ["Si", 0.836, 0.1668, 0.0021], ["C", 0.169, 0.6684, 0.0127], ["C", 0.3345, 0.0001, 0.0108], ["C", 0.1686, 0.1676, 0.013], ["C", 0.3372, 0.5057, 0.0124], ["C", 0.5027, 0.838, 0.0123], ["C", 0.5022, 0.3336, 0.0134], ["C", 0.6692, 0.6687, 0.0111], ["C", 0.8311, 0.9964, 0.0117], ["C", 0.6702, 0.1693, 0.0145], ["C", 0.8362, 0.5023, 0.0135], ["C", 0.0017, 0.8361, 0.0127], ["C", 0.005, 0.336, 0.012], ["Si", 0.1671, 0.6671, 0.0512], ["Si", 0.3331, 0.9997, 0.0508], ["Si", 0.1667, 0.1664, 0.0514], ["Si", 0.3339, 0.5013, 0.0513], ["Si", 0.5009, 0.8344, 0.0511], ["Si", 0.5001, 0.3333, 0.0518], ["Si", 0.6675, 0.6676, 0.0508], ["Si", 0.8323, 0.9982, 0.0508], ["Si", 0.6669, 0.1666, 0.0522], ["Si", 0.8341, 0.5008, 0.0517], ["Si", 0.0004, 0.834, 0.051], ["Si", 0.0012, 0.3341, 0.0514], ["C", 0.1667, 0.5, 0.0643], ["C", 0.3333, 0.8333, 0.0643], ["C", 0.1667, 1.0, 0.0643], ["C", 0.3333, 0.3333, 0.0643], ["C", 0.5, 0.6667, 0.0643], ["C", 0.5, 0.1667, 0.0643], ["C", 0.6667, 0.5, 0.0643], ["C", 0.8333, 0.8333, 0.0643], ["C", 0.6667, 1.0, 0.0643], ["C", 0.8333, 0.3333, 0.0643], ["C", 0.0, 0.6667, 0.0643], ["C", 0.0, 0.1667, 0.0643], ["Si", 0.1667, 0.5, 0.103], ["Si", 0.3333, 0.8333, 0.103], ["Si", 0.1667, 1.0, 0.103], ["Si", 0.3333, 0.3333, 0.103], ["Si", 0.5, 0.6667, 0.103], ["Si", 0.5, 0.1667, 0.103], ["Si", 0.6667, 0.5, 0.103], ["Si", 0.8333, 0.8333, 0.103], ["Si", 0.6667, 1.0, 0.103], ["Si", 0.8333, 0.3333, 0.103], ["Si", 0.0, 0.6667, 0.103], ["Si", 0.0, 0.1667, 0.103], ["C", 0.1667, 0.6667, 0.1159], ["C", 0.3333, 0.0, 0.1159], ["C", 0.1667, 0.1667, 0.1159], ["C", 0.3333, 0.5, 0.1159], ["C", 0.5, 0.8333, 0.1159], ["C", 0.5, 0.3333, 0.1159], ["C", 0.6667, 0.6667, 0.1159], ["C", 0.8333, 0.0, 0.1159], ["C", 0.6667, 0.1667, 0.1159], ["C", 0.8333, 0.5, 0.1159], ["C", 0.0, 0.8333, 0.1159], ["C", 0.0, 0.3333, 0.1159], ["Si", 0.1667, 0.6667, 0.1545], ["Si", 0.3333, 0.0, 0.1545], ["Si", 0.1667, 0.1667, 0.1545], ["Si", 0.3333, 0.5, 0.1545], ["Si", 0.5, 0.8333, 0.1545], ["Si", 0.5, 0.3333, 0.1545], ["Si", 0.6667, 0.6667, 0.1545], ["Si", 0.8333, 0.0, 0.1545], ["Si", 0.6667, 0.1667, 0.1545], ["Si", 0.8333, 0.5, 0.1545], ["Si", 0.0, 0.8333, 0.1545], ["Si", 0.0, 0.3333, 0.1545], ["C", 1.0, 0.5, 0.1672], ["C", 0.1667, 0.8333, 0.1672], ["C", 0.0, 0.0, 0.1672], ["C", 0.1667, 0.3333, 0.1672], ["C", 0.3333, 0.6667, 0.1672], ["C", 0.3333, 0.1667, 0.1672], ["C", 0.5, 0.5, 0.1672], ["C", 0.6667, 0.8333, 0.1672], ["C", 0.5, 1.0, 0.1672], ["C", 0.6667, 0.3333, 0.1672], ["C", 0.8333, 0.6667, 0.1672], ["C", 0.8333, 0.1667, 0.1672], ["Si", 1.0, 0.5, 0.206], ["Si", 0.1667, 0.8333, 0.206], ["Si", 0.0, 0.0, 0.206], ["Si", 0.1667, 0.3333, 0.206], ["Si", 0.3333, 0.6667, 0.206], ["Si", 0.3333, 0.1667, 0.206], ["Si", 0.5, 0.5, 0.206], ["Si", 0.6667, 0.8333, 0.206], ["Si", 0.5, 1.0, 0.206], ["Si", 0.6667, 0.3333, 0.206], ["Si", 0.8333, 0.6667, 0.206], ["Si", 0.8333, 0.1667, 0.206], ["C", 0.1667, 0.6667, 0.2189], ["C", 0.3333, 0.0, 0.2189], ["C", 0.1667, 0.1667, 0.2189], ["C", 0.3333, 0.5, 0.2189], ["C", 0.5, 0.8333, 0.2189], ["C", 0.5, 0.3333, 0.2189], ["C", 0.6667, 0.6667, 0.2189], ["C", 0.8333, 0.0, 0.2189], ["C", 0.6667, 0.1667, 0.2189], ["C", 0.8333, 0.5, 0.2189], ["C", 0.0, 0.8333, 0.2189], ["C", 0.0, 0.3333, 0.2189], ["H", 0.1667, 0.6667, 0.2408], ["H", 0.3333, 0.0, 0.2408], ["H", 0.1667, 0.1667, 0.2408], ["H", 0.3333, 0.5, 0.2408], ["H", 0.5, 0.8333, 0.2408], ["H", 0.5, 0.3333, 0.2408], ["H", 0.6667, 0.6667, 0.2408], ["H", 0.8333, 0.0, 0.2408], ["H", 0.6667, 0.1667, 0.2408], ["H", 0.8333, 0.5, 0.2408], ["H", 0.0, 0.8333, 0.2408], ["H", 0.0, 0.3333, 0.2408], ["O", 0.5137, 0.8698, 0.9185], ["Si", 0.2583, 0.1896, 0.8457], ["O", 0.288, 0.7703, 0.6536], ["O", 0.0257, 0.709, 0.6368], ["O", 0.3351, 0.1591, 0.5935], ["O", 0.7636, 0.1348, 0.8035], ["O", 0.0452, 0.1468, 0.726], ["O", 0.6288, 0.8117, 0.9634], ["O", 0.5887, 0.4637, 0.8437], ["O", 0.1543, 0.4212, 0.9049], ["O", 0.5292, 0.6655, 0.8347], ["O", 0.3313, 0.3322, 0.9219], ["Sr", 0.9957, 0.1653, 0.9323], ["Si", 0.6896, 0.1855, 0.9556], ["Sr", 0.7615, 0.5187, 0.8011], ["O", 0.3243, 0.1793, 0.7234], ["O", 0.3313, 0.5309, 0.7918], ["O", 0.6786, 0.322, 0.9681], ["Si", 0.3317, 0.5204, 0.6062], ["Si", 0.2232, 0.2612, 0.7214], ["O", 0.9503, 0.7878, 0.8065], ["Si", 0.1773, 0.8355, 0.6521], ["O", 0.471, 0.0104, 0.5952], ["Sr", 0.6334, 0.837, 0.8756], ["O", 0.5389, 0.0393, 0.9662], ["O", 0.2626, 0.3573, 0.7494], ["Si", 0.416, 0.0208, 0.7731], ["Si", 0.0053, 0.5011, 0.7428], ["Si", 0.0045, 0.6781, 0.6045], ["O", 0.9377, 0.0267, 0.7969], ["Sr", 0.8884, 0.5252, 0.6793], ["O", 0.5769, 0.4224, 0.7271], ["Si", 0.9202, 0.19, 0.7171], ["O", 0.9485, 0.3526, 0.7238], ["O", 0.1433, 0.1585, 0.8704], ["O", 0.7994, 0.6876, 0.7163], ["O", 0.8686, 0.9976, 0.6377], ["O", 0.0005, 0.5192, 0.9664], ["O", 0.3294, 0.6574, 0.5923], ["Sr", 0.8881, 0.9056, 0.6806], ["O", 0.4118, 0.5059, 0.8777], ["O", 0.1466, 0.8149, 0.5906], ["O", 0.2532, 0.9247, 0.7634], ["O", 0.358, 0.6474, 0.6903], ["Si", 0.5771, 0.3109, 0.8532], ["O", 0.0477, 0.3056, 0.7861], ["O", 0.6867, 0.6326, 0.7671], ["O", 0.8051, 0.3284, 0.6418], ["O", 0.8589, 0.6729, 0.5928], ["O", 0.6354, 0.2645, 0.8256], ["Si", 0.4548, 0.5038, 0.8459], ["Si", 0.621, 0.1021, 0.8223], ["O", 0.8274, 0.1749, 0.9684], ["Si", 0.4835, 0.756, 0.9429], ["O", 0.1416, 0.8068, 0.9657], ["O", 0.7722, 0.0869, 0.7355], ["Si", 0.3212, 0.4693, 0.9068], ["Si", 0.5296, 0.7453, 0.6992], ["O", 0.2627, 0.979, 0.6338], ["O", 0.4713, 0.51, 0.5948], ["O", 0.9816, 0.99, 0.5913], ["Sr", 0.4841, 0.4666, 0.6691], ["Si", 0.3972, 0.084, 0.6147], ["O", 0.0388, 0.6319, 0.7219], ["Si", 0.8419, 0.9878, 0.6064], ["O", 0.8563, 0.6623, 0.9664], ["Si", 0.4907, 0.2476, 0.7338], ["O", 0.3413, 0.1901, 0.9662], ["Si", 0.6087, 0.0394, 0.7276], ["Si", 0.9932, 0.9422, 0.8181], ["O", 0.3501, 0.7, 0.9655], ["Si", 0.2054, 0.4314, 0.772], ["Sr", 0.9185, 0.4252, 0.9003], ["O", 0.6, 0.02, 0.8506], ["O", 0.4749, 0.0081, 0.8032], ["Sr", 0.5375, 0.7423, 0.787], ["O", 0.6915, 0.8545, 0.5934], ["O", 0.0952, 0.5012, 0.6658], ["O", 0.0035, 0.5314, 0.5936], ["O", 0.6275, 0.738, 0.676], ["O", 0.5043, 0.9579, 0.7538], ["O", 0.1977, 0.3358, 0.9666], ["O", 0.33, 0.5405, 0.6392], ["Si", 0.3448, 0.3355, 0.9548], ["O", 0.4023, 0.1867, 0.8576], ["O", 0.2549, 0.333, 0.6922], ["Sr", 0.9819, 0.2658, 0.6445], ["O", 0.8839, 0.1403, 0.6863], ["O", 0.8716, 0.0735, 0.888], ["O", 0.9752, 0.2065, 0.838], ["O", 0.9, 0.5038, 0.7659], ["O", 0.6805, 0.4797, 0.6455], ["O", 0.1625, 0.5359, 0.7545], ["Sr", 0.2699, 0.8276, 0.7161], ["Si", 0.6776, 0.3464, 0.6297], ["O", 0.4865, 0.4765, 0.9671], ["O", 0.0017, 0.0117, 0.9654], ["O", 0.1205, 0.8581, 0.6806], ["O", 0.4898, 0.1965, 0.7655], ["O", 0.3195, 0.3517, 0.8334], ["O", 0.7248, 0.2052, 0.9241], ["O", 0.5446, 0.6682, 0.7275], ["O", 0.6699, 0.3208, 0.8786], ["O", 0.4365, 0.6086, 0.9249], ["O", 0.8458, 0.1388, 0.5942], ["Si", 0.2603, 0.6101, 0.6624], ["O", 0.9119, 0.9383, 0.8473], ["Sr", 0.9825, 0.7812, 0.7565], ["Si", 0.9341, 0.1749, 0.8053], ["Si", 0.9986, 0.6634, 0.9521], ["O", 0.1689, 0.0601, 0.8235], ["O", 0.6783, 0.3532, 0.5952], ["O", 0.9908, 0.6455, 0.9204], ["Sr", 0.5134, 0.0763, 0.898], ["Si", 0.9717, 0.0985, 0.8626], ["O", 0.5459, 0.9062, 0.7053], ["Si", 0.6569, 0.6035, 0.7348], ["O", 0.188, 0.3693, 0.5951], ["O", 0.5144, 0.2033, 0.635], ["O", 0.5682, 0.1636, 0.7176]]}, "structure_after_r2scan": {"lattice_angstrom": [[9.228, 5.328, 0.0], [-9.228, 5.328, 0.0], [0.0, 0.0, 48.896]], "sites_fractional": [["Si", 0.9988, 0.5025, 0.5602], ["Si", 0.1639, 0.8323, 0.5579], ["Si", 0.9975, 0.9977, 0.5586], ["Si", 0.1668, 0.3367, 0.561], ["Si", 0.3313, 0.6678, 0.5591], ["Si", 0.3304, 0.1646, 0.5607], ["Si", 0.4953, 0.5002, 0.5613], ["Si", 0.6668, 0.8345, 0.5599], ["Si", 0.4945, 0.0025, 0.5622], ["Si", 0.669, 0.3368, 0.5624], ["Si", 0.8342, 0.6675, 0.5597], ["Si", 0.8325, 0.1612, 0.5613], ["C", 0.1659, 0.6659, 0.5464], ["C", 0.3312, 0.0002, 0.5471], ["C", 0.1659, 0.1689, 0.5485], ["C", 0.3319, 0.5006, 0.5468], ["C", 0.4991, 0.8367, 0.5488], ["C", 0.4994, 0.3341, 0.5493], ["C", 0.6644, 0.6651, 0.5487], ["C", 0.8316, 0.9991, 0.546], ["C", 0.6661, 0.1669, 0.5498], ["C", 0.8318, 0.4997, 0.5473], ["C", 0.9984, 0.8333, 0.546], ["C", 0.9978, 0.3331, 0.5493], ["Si", 0.1664, 0.6661, 0.5084], ["Si", 0.3332, 0.0001, 0.5088], ["Si", 0.1668, 0.1675, 0.5092], ["Si", 0.333, 0.4997, 0.5087], ["Si", 0.5, 0.8346, 0.5094], ["Si", 0.5002, 0.3337, 0.5097], ["Si", 0.6662, 0.666, 0.5093], ["Si", 0.8327, 0.9998, 0.5084], ["Si", 0.6666, 0.1665, 0.5099], ["Si", 0.8328, 0.4995, 0.509], ["Si", 0.9994, 0.8331, 0.5082], ["Si", 0.9994, 0.3332, 0.5095], ["C", 0.1667, 0.5, 0.4962], ["C", 0.3333, 0.8333, 0.4962], ["C", 0.1667, 1.0, 0.4962], ["C", 0.3333, 0.3333, 0.4962], ["C", 0.5, 0.6667, 0.4962], ["C", 0.5, 0.1667, 0.4962], ["C", 0.6667, 0.5, 0.4962], ["C", 0.8333, 0.8333, 0.4962], ["C", 0.6667, 1.0, 0.4962], ["C", 0.8333, 0.3333, 0.4962], ["C", 0.0, 0.6667, 0.4962], ["C", 0.0, 0.1667, 0.4962], ["Si", 0.1667, 0.5, 0.4575], ["Si", 0.3333, 0.8333, 0.4575], ["Si", 0.1667, 1.0, 0.4575], ["Si", 0.3333, 0.3333, 0.4575], ["Si", 0.5, 0.6667, 0.4575], ["Si", 0.5, 0.1667, 0.4575], ["Si", 0.6667, 0.5, 0.4575], ["Si", 0.8333, 0.8333, 0.4575], ["Si", 0.6667, 1.0, 0.4575], ["Si", 0.8333, 0.3333, 0.4575], ["Si", 0.0, 0.6667, 0.4575], ["Si", 0.0, 0.1667, 0.4575], ["C", 0.1667, 0.6667, 0.4446], ["C", 0.3333, 0.0, 0.4446], ["C", 0.1667, 0.1667, 0.4446], ["C", 0.3333, 0.5, 0.4446], ["C", 0.5, 0.8333, 0.4446], ["C", 0.5, 0.3333, 0.4446], ["C", 0.6667, 0.6667, 0.4446], ["C", 0.8333, 0.0, 0.4446], ["C", 0.6667, 0.1667, 0.4446], ["C", 0.8333, 0.5, 0.4446], ["C", 0.0, 0.8333, 0.4446], ["C", 0.0, 0.3333, 0.4446], ["Si", 0.1667, 0.6667, 0.406], ["Si", 0.3333, 0.0, 0.406], ["Si", 0.1667, 0.1667, 0.406], ["Si", 0.3333, 0.5, 0.406], ["Si", 0.5, 0.8333, 0.406], ["Si", 0.5, 0.3333, 0.406], ["Si", 0.6667, 0.6667, 0.406], ["Si", 0.8333, 0.0, 0.406], ["Si", 0.6667, 0.1667, 0.406], ["Si", 0.8333, 0.5, 0.406], ["Si", 0.0, 0.8333, 0.406], ["Si", 0.0, 0.3333, 0.406], ["C", 1.0, 0.5, 0.3932], ["C", 0.1667, 0.8333, 0.3932], ["C", 0.0, 0.0, 0.3932], ["C", 0.1667, 0.3333, 0.3932], ["C", 0.3333, 0.6667, 0.3932], ["C", 0.3333, 0.1667, 0.3932], ["C", 0.5, 0.5, 0.3932], ["C", 0.6667, 0.8333, 0.3932], ["C", 0.5, 1.0, 0.3932], ["C", 0.6667, 0.3333, 0.3932], ["C", 0.8333, 0.6667, 0.3932], ["C", 0.8333, 0.1667, 0.3932], ["Si", 1.0, 0.5, 0.3545], ["Si", 0.1667, 0.8333, 0.3545], ["Si", 0.0, 0.0, 0.3545], ["Si", 0.1667, 0.3333, 0.3545], ["Si", 0.3333, 0.6667, 0.3545], ["Si", 0.3333, 0.1667, 0.3545], ["Si", 0.5, 0.5, 0.3545], ["Si", 0.6667, 0.8333, 0.3545], ["Si", 0.5, 1.0, 0.3545], ["Si", 0.6667, 0.3333, 0.3545], ["Si", 0.8333, 0.6667, 0.3545], ["Si", 0.8333, 0.1667, 0.3545], ["C", 0.1667, 0.6667, 0.3416], ["C", 0.3333, 0.0, 0.3416], ["C", 0.1667, 0.1667, 0.3416], ["C", 0.3333, 0.5, 0.3416], ["C", 0.5, 0.8333, 0.3416], ["C", 0.5, 0.3333, 0.3416], ["C", 0.6667, 0.6667, 0.3416], ["C", 0.8333, 0.0, 0.3416], ["C", 0.6667, 0.1667, 0.3416], ["C", 0.8333, 0.5, 0.3416], ["C", 0.0, 0.8333, 0.3416], ["C", 0.0, 0.3333, 0.3416], ["H", 0.1667, 0.6667, 0.3197], ["H", 0.3333, 0.0, 0.3197], ["H", 0.1667, 0.1667, 0.3197], ["H", 0.3333, 0.5, 0.3197], ["H", 0.5, 0.8333, 0.3197], ["H", 0.5, 0.3333, 0.3197], ["H", 0.6667, 0.6667, 0.3197], ["H", 0.8333, 0.0, 0.3197], ["H", 0.6667, 0.1667, 0.3197], ["H", 0.8333, 0.5, 0.3197], ["H", 0.0, 0.8333, 0.3197], ["H", 0.0, 0.3333, 0.3197], ["Si", 0.0006, 0.5011, 0.9999], ["Si", 0.1628, 0.8295, 0.9992], ["Si", 0.9997, 0.9987, 0.9983], ["Si", 0.1708, 0.3324, 0.0008], ["Si", 0.3348, 0.6707, 0.9994], ["Si", 0.3331, 0.1657, 0.0006], ["Si", 0.5003, 0.4965, 0.0007], ["Si", 0.6599, 0.8271, 0.9976], ["Si", 0.5054, 0.004, 0.0], ["Si", 0.6698, 0.3331, 0.0016], ["Si", 0.8371, 0.6666, 0.9997], ["Si", 0.8348, 0.1643, 0.0022], ["C", 0.1678, 0.6662, 0.0128], ["C", 0.3334, 0.9979, 0.011], ["C", 0.167, 0.1652, 0.0134], ["C", 0.3354, 0.5029, 0.0126], ["C", 0.5008, 0.8351, 0.0125], ["C", 0.5015, 0.3314, 0.0135], ["C", 0.6676, 0.6653, 0.0113], ["C", 0.8295, 0.9941, 0.0119], ["C", 0.669, 0.1669, 0.0145], ["C", 0.8345, 0.4998, 0.0135], ["C", 0.0007, 0.8338, 0.0129], ["C", 0.0033, 0.334, 0.0121], ["Si", 0.1669, 0.6666, 0.0512], ["Si", 0.3328, 0.9991, 0.0509], ["Si", 0.1664, 0.1659, 0.0515], ["Si", 0.3336, 0.5008, 0.0513], ["Si", 0.5005, 0.834, 0.0511], ["Si", 0.5003, 0.333, 0.0517], ["Si", 0.6672, 0.6668, 0.0508], ["Si", 0.8318, 0.9977, 0.0509], ["Si", 0.6667, 0.1663, 0.0522], ["Si", 0.8336, 0.5002, 0.0516], ["Si", 0.0002, 0.8336, 0.0511], ["Si", 0.001, 0.3339, 0.0514], ["C", 0.1667, 0.5, 0.0643], ["C", 0.3333, 0.8333, 0.0643], ["C", 0.1667, 1.0, 0.0643], ["C", 0.3333, 0.3333, 0.0643], ["C", 0.5, 0.6667, 0.0643], ["C", 0.5, 0.1667, 0.0643], ["C", 0.6667, 0.5, 0.0643], ["C", 0.8333, 0.8333, 0.0643], ["C", 0.6667, 1.0, 0.0643], ["C", 0.8333, 0.3333, 0.0643], ["C", 0.0, 0.6667, 0.0643], ["C", 0.0, 0.1667, 0.0643], ["Si", 0.1667, 0.5, 0.103], ["Si", 0.3333, 0.8333, 0.103], ["Si", 0.1667, 1.0, 0.103], ["Si", 0.3333, 0.3333, 0.103], ["Si", 0.5, 0.6667, 0.103], ["Si", 0.5, 0.1667, 0.103], ["Si", 0.6667, 0.5, 0.103], ["Si", 0.8333, 0.8333, 0.103], ["Si", 0.6667, 1.0, 0.103], ["Si", 0.8333, 0.3333, 0.103], ["Si", 0.0, 0.6667, 0.103], ["Si", 0.0, 0.1667, 0.103], ["C", 0.1667, 0.6667, 0.1159], ["C", 0.3333, 0.0, 0.1159], ["C", 0.1667, 0.1667, 0.1159], ["C", 0.3333, 0.5, 0.1159], ["C", 0.5, 0.8333, 0.1159], ["C", 0.5, 0.3333, 0.1159], ["C", 0.6667, 0.6667, 0.1159], ["C", 0.8333, 0.0, 0.1159], ["C", 0.6667, 0.1667, 0.1159], ["C", 0.8333, 0.5, 0.1159], ["C", 0.0, 0.8333, 0.1159], ["C", 0.0, 0.3333, 0.1159], ["Si", 0.1667, 0.6667, 0.1545], ["Si", 0.3333, 0.0, 0.1545], ["Si", 0.1667, 0.1667, 0.1545], ["Si", 0.3333, 0.5, 0.1545], ["Si", 0.5, 0.8333, 0.1545], ["Si", 0.5, 0.3333, 0.1545], ["Si", 0.6667, 0.6667, 0.1545], ["Si", 0.8333, 0.0, 0.1545], ["Si", 0.6667, 0.1667, 0.1545], ["Si", 0.8333, 0.5, 0.1545], ["Si", 0.0, 0.8333, 0.1545], ["Si", 0.0, 0.3333, 0.1545], ["C", 1.0, 0.5, 0.1672], ["C", 0.1667, 0.8333, 0.1672], ["C", 0.0, 0.0, 0.1672], ["C", 0.1667, 0.3333, 0.1672], ["C", 0.3333, 0.6667, 0.1672], ["C", 0.3333, 0.1667, 0.1672], ["C", 0.5, 0.5, 0.1672], ["C", 0.6667, 0.8333, 0.1672], ["C", 0.5, 1.0, 0.1672], ["C", 0.6667, 0.3333, 0.1672], ["C", 0.8333, 0.6667, 0.1672], ["C", 0.8333, 0.1667, 0.1672], ["Si", 1.0, 0.5, 0.206], ["Si", 0.1667, 0.8333, 0.206], ["Si", 0.0, 0.0, 0.206], ["Si", 0.1667, 0.3333, 0.206], ["Si", 0.3333, 0.6667, 0.206], ["Si", 0.3333, 0.1667, 0.206], ["Si", 0.5, 0.5, 0.206], ["Si", 0.6667, 0.8333, 0.206], ["Si", 0.5, 1.0, 0.206], ["Si", 0.6667, 0.3333, 0.206], ["Si", 0.8333, 0.6667, 0.206], ["Si", 0.8333, 0.1667, 0.206], ["C", 0.1667, 0.6667, 0.2189], ["C", 0.3333, 0.0, 0.2189], ["C", 0.1667, 0.1667, 0.2189], ["C", 0.3333, 0.5, 0.2189], ["C", 0.5, 0.8333, 0.2189], ["C", 0.5, 0.3333, 0.2189], ["C", 0.6667, 0.6667, 0.2189], ["C", 0.8333, 0.0, 0.2189], ["C", 0.6667, 0.1667, 0.2189], ["C", 0.8333, 0.5, 0.2189], ["C", 0.0, 0.8333, 0.2189], ["C", 0.0, 0.3333, 0.2189], ["H", 0.1667, 0.6667, 0.2408], ["H", 0.3333, 0.0, 0.2408], ["H", 0.1667, 0.1667, 0.2408], ["H", 0.3333, 0.5, 0.2408], ["H", 0.5, 0.8333, 0.2408], ["H", 0.5, 0.3333, 0.2408], ["H", 0.6667, 0.6667, 0.2408], ["H", 0.8333, 0.0, 0.2408], ["H", 0.6667, 0.1667, 0.2408], ["H", 0.8333, 0.5, 0.2408], ["H", 0.0, 0.8333, 0.2408], ["H", 0.0, 0.3333, 0.2408], ["O", 0.5139, 0.8575, 0.9194], ["Si", 0.2463, 0.1511, 0.8474], ["O", 0.281, 0.7556, 0.6571], ["O", 0.0258, 0.7012, 0.6369], ["O", 0.3257, 0.1498, 0.5941], ["O", 0.7524, 0.0929, 0.8057], ["O", 0.0374, 0.1125, 0.7251], ["O", 0.6239, 0.7997, 0.9641], ["O", 0.5726, 0.4294, 0.8424], ["O", 0.1466, 0.4083, 0.9044], ["O", 0.5147, 0.6332, 0.8348], ["O", 0.3225, 0.3196, 0.9224], ["Sr", 0.987, 0.1464, 0.9319], ["Si", 0.687, 0.1791, 0.9556], ["Sr", 0.7565, 0.4811, 0.8012], ["O", 0.3115, 0.135, 0.7254], ["O", 0.3232, 0.4789, 0.7939], ["O", 0.6772, 0.3165, 0.9681], ["Si", 0.3285, 0.5158, 0.6062], ["Si", 0.2168, 0.2233, 0.7225], ["O", 0.949, 0.7471, 0.807], ["Si", 0.1742, 0.8247, 0.653], ["O", 0.4725, 0.0116, 0.5956], ["Sr", 0.6168, 0.7974, 0.8778], ["O", 0.5373, 0.0339, 0.9665], ["O", 0.249, 0.3104, 0.7513], ["Si", 0.4113, 0.9827, 0.7755], ["Si", 0.0082, 0.4723, 0.7431], ["Si", 0.0037, 0.6747, 0.6045], ["O", 0.9212, 0.9775, 0.7986], ["Sr", 0.8851, 0.5114, 0.6808], ["O", 0.5666, 0.3781, 0.7294], ["Si", 0.9153, 0.1608, 0.7172], ["O", 0.9499, 0.3253, 0.7237], ["O", 0.1321, 0.111, 0.8726], ["O", 0.7882, 0.6406, 0.7163], ["O", 0.8576, 0.9825, 0.6375], ["O", 0.999, 0.5184, 0.9665], ["O", 0.3278, 0.6541, 0.5928], ["Sr", 0.871, 0.8766, 0.679], ["O", 0.4067, 0.4852, 0.8781], ["O", 0.1456, 0.8129, 0.591], ["O", 0.2511, 0.8855, 0.7645], ["O", 0.3451, 0.6176, 0.6916], ["Si", 0.5678, 0.282, 0.8533], ["O", 0.0372, 0.258, 0.7888], ["O", 0.681, 0.5957, 0.7673], ["O", 0.7913, 0.3085, 0.6431], ["O", 0.8586, 0.671, 0.5931], ["O", 0.6293, 0.2311, 0.8268], ["Si", 0.4398, 0.4709, 0.8459], ["Si", 0.6121, 0.0668, 0.8246], ["O", 0.8261, 0.1711, 0.9685], ["Si", 0.4792, 0.7425, 0.9436], ["O", 0.1407, 0.8054, 0.9659], ["O", 0.772, 0.0605, 0.7369], ["Si", 0.313, 0.4542, 0.9066], ["Si", 0.5162, 0.7035, 0.701], ["O", 0.2691, 0.9697, 0.6354], ["O", 0.4688, 0.5056, 0.5952], ["O", 0.979, 0.9869, 0.5916], ["Sr", 0.4707, 0.4325, 0.6657], ["Si", 0.3944, 0.0802, 0.615], ["O", 0.0538, 0.6094, 0.7229], ["Si", 0.8364, 0.9802, 0.6061], ["O", 0.8555, 0.6612, 0.9666], ["Si", 0.4785, 0.2045, 0.7359], ["O", 0.3372, 0.1851, 0.9668], ["Si", 0.6049, 0.0017, 0.7305], ["Si", 0.9853, 0.8987, 0.8193], ["O", 0.3461, 0.6901, 0.9658], ["Si", 0.1933, 0.3832, 0.7745], ["Sr", 0.9109, 0.4194, 0.9019], ["O", 0.5921, 0.9909, 0.8535], ["O", 0.4629, 0.9719, 0.8063], ["Sr", 0.5241, 0.6959, 0.7872], ["O", 0.6867, 0.8483, 0.5932], ["O", 0.0873, 0.4816, 0.6658], ["O", 0.0024, 0.5283, 0.5938], ["O", 0.6131, 0.7004, 0.677], ["O", 0.5093, 0.9253, 0.7578], ["O", 0.1926, 0.33, 0.9669], ["O", 0.325, 0.5304, 0.6394], ["Si", 0.3384, 0.3283, 0.9552], ["O", 0.3951, 0.1542, 0.8582], ["O", 0.2608, 0.3034, 0.694], ["Sr", 0.9669, 0.2462, 0.645], ["O", 0.8724, 0.1114, 0.6866], ["O", 0.859, 0.0202, 0.8898], ["O", 0.9616, 0.1536, 0.8401], ["O", 0.8943, 0.4741, 0.7644], ["O", 0.6901, 0.4804, 0.6454], ["O", 0.1522, 0.4918, 0.7581], ["Sr", 0.272, 0.8228, 0.7149], ["Si", 0.6767, 0.3424, 0.6297], ["O", 0.4802, 0.4703, 0.9673], ["O", 0.9989, 0.006, 0.9661], ["O", 0.1126, 0.846, 0.6811], ["O", 0.4809, 0.1579, 0.7677], ["O", 0.3002, 0.3139, 0.8365], ["O", 0.7211, 0.1948, 0.9241], ["O", 0.5317, 0.6207, 0.7282], ["O", 0.6632, 0.3035, 0.879], ["O", 0.4274, 0.5962, 0.9245], ["O", 0.8421, 0.1332, 0.5946], ["Si", 0.2527, 0.5918, 0.6634], ["O", 0.9048, 0.8881, 0.8489], ["Sr", 0.9761, 0.7441, 0.757], ["Si", 0.9209, 0.1265, 0.8075], ["Si", 0.9975, 0.6626, 0.9524], ["O", 0.1592, 0.023, 0.8247], ["O", 0.6795, 0.3485, 0.5955], ["O", 0.9888, 0.6455, 0.9206], ["Sr", 0.5053, 0.0536, 0.8988], ["Si", 0.9599, 0.0458, 0.8645], ["O", 0.5412, 0.8658, 0.7089], ["Si", 0.647, 0.5595, 0.7353], ["O", 0.1855, 0.365, 0.5952], ["O", 0.5061, 0.2086, 0.6349], ["O", 0.5508, 0.1151, 0.7199]]}, "definitions": "The barrier for holes is the channel's valence edge less the insulator's, and that for electrons is the insulator's conduction edge less the channel's. By our own rule, the glass's valence edge passes over one filled level for every 20 anions, which in oxides usually puts it 0.2 to 0.7 eV under the highest, and with nitrogen can put it further. Its conduction edge passes over up to as many empty levels that are spread over fewer than ten atoms.", "run_times": ["r²SCAN and HSE06 on the channel's crystal (8 atoms): 8 s on 16 vCPUs (Intel Xeon).", "melt, quench and vibrations of the glass with PET-MAD, 6 runs (108 atoms): 1,005 to 2,732 s each on 4 vCPUs (AMD EPYC, Intel Xeon).", "r²SCAN relaxation of the glass in the DFT code, 6 runs (108 atoms): 101 to 425 s each on 16 vCPUs (AMD EPYC, Intel Xeon).", "levels of the glass in the DFT code, once with HSE06 and twice with dielectric-dependent PBE0, 6 runs (108 atoms): 180 to 678 s each on 16 vCPUs (AMD EPYC, Intel Xeon).", "melt and quench of the insulator on the channel with PET-MAD, 10 runs (288 atoms): 872 to 1,787 s each on 16 vCPUs (AMD EPYC, Intel Xeon).", "r²SCAN relaxation of the stack in the DFT code, 10 runs (384 atoms): 221 to 599 s each on 16 vCPUs (AMD EPYC, Intel Xeon)."]}